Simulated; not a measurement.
{"kind": "a ferroelectric domain wall's energy and its barrier to moving", "material": "ZrO₂", "phase": "the polar orthorhombic phase (Pca2₁), with its long axis a, its polar and spacer layers of oxygen stacked along b, and its polar axis c. Its non-polar parent is taken as the cubic fluorite", "condition": "a bulk crystal strained across its polar axis, by −3% in both directions, with c relaxed, as in a film", "wall": "180° wall on (010), with the tetragonal pattern kept and the polar layers shifted by half a cell", "domains": "B is A under the operation (a,−b,−c) about a cation's site of the cubic fluorite. The tetragonal pattern is the oxygen columns' alternating shift along a.", "route": "As the wall moves, each oxygen stays within its own tetrahedron of cations.", "method": "Plane-wave PAW DFT at 0 K, with no applied field and no zero-point energy, in our DFT code, whose builds are named with the runs below. The main method is r²SCAN+rVV10, on whose forces the structures were relaxed. The periodic cell has 132 sites and two walls, and is 54 Å long. Its first two vectors are the single domain's, and its third was free, under that domain's own stress, so that the energies are enthalpies. The two domains were joined at a plane and relaxed, from 1 start. The learned potential PET-MAD then relaxed 15 shaken or shifted copies of one wall, and DFT tried 1 of the other forms that it found. The step is a climbing elastic band of 7 images, on which one wall moves by 4.91 Å to its next like place, everywhere at once. PET-MAD relaxed 6 starting paths, and DFT 1 of them, with steps that the potential proposed. For those starts and steps, a rough term for long-range electric fields was added to the potential. All that was done again in r²SCAN and PBEsol, each from its own relaxed crystal. The values in LDA and HSE06 are single points on the main method's structures, stretched to each one's own lattice, which tend to agree better than separate relaxations would. Our DFT code's energies are on a 4×4×1 k-mesh through Γ, where the relaxations had it shifted, at a cutoff of 540 eV (510 in HSE06). Its search for lower electronic states was on for each of those points, which were closed shells, without spin. A real wall moves far more easily, by small nuclei and with the help of heat.", "numerical_checks": "In a few early wurtzites and PbTiO₃, VASP's wall energies and barriers on the same structures lay within 3% of these. In 19 walls a search three times as wide changed no energy by over 0.1%, and lowered no barrier by over 3.4 mJ/m² (7%). In short cells of 17 wurtzites and PbTiO₃ the RPA's wall energies lay 3 to 14% over r²SCAN's, and its barriers within 9%. In AgI, CuI and CuBr its energies were 25 to 290% higher, and its barriers up to 41%. In nine fluorites its energies lay within 3%, but for the Pbca wall's, which were about 10 mJ/m² (35 to 71%) lower, and its barriers were up to 54% higher. In longer cells GaN's values moved by under 1%, and the energy and barrier of PbTiO₃'s 90° wall by 1.5 and 11%.", "series": ["The 180° wall on (010), with the tetragonal pattern kept and the polar layers shifted by half a cell, moving so that each oxygen stays within its own tetrahedron of cations, in bulk ZrO₂ that is strained across its polar axis, changing the biaxial strain"], "lab_check": "No measured wall energy, barrier or binding energy was found for HfO₂ or ZrO₂, so these values are unchecked. Of the first twelve 180° walls calculated in Hf₀.₅Zr₀.₅O₂, the main method's lowest is the one that is locally Pbca, which is the one that has been imaged (PMC8814215). That is a weak test, since earlier calculations agree. A preprint's line scans find more La at two of HfO₂'s walls than in the domains (arXiv:2603.15041), and our mark, set beforehand, was that La paired with a vacancy binds by over 0.05 eV at more than half of the walls. It does so at four of the six that were calculated, one of them by only 0.07 eV, and the other two give no binding, since the vacancy hops. That too is weak, as it tests only a sign, and our rule for telling a hop was settled after those runs.", "wall_energy_mJ_per_m2": {"r²SCAN+rVV10": 335.0, "r²SCAN": 322.8, "PBEsol": 296.2, "LDA": 292.0, "HSE06": 307.2}, "barrier_to_one_step_mJ_per_m2": {"r²SCAN+rVV10": 16.2, "r²SCAN": 24.1, "PBEsol": 21.0, "HSE06": 19.2}, "frame": "The wall lies in the xy plane, with the domain A above it and B below, and a step moves it upwards, so that B grows. From the non-polar parent, A's cations are shifted against its anions towards +x, and B's towards −x, and at a 90° wall both towards +z as well. A row is a line of atoms along x.", "in_r²SCAN+rVV10": {"single_domain": {"lattice_Å": {"a": 5.113, "b": 4.909, "c": 5.19}, "tensile_stress_GPa": {"a": -15.9, "b": -14.5, "c": 0.0}, "change_of_polarisation_as_the_wall_passes_by_Berry_phases_µC_per_cm2": 128.5}, "expansion_across_the_wall_pm": 10, "offset_of_A's_cation_lattice_from_B's_along_x_and_y_pm": [3, 0], "rows_across_the_wall": {"columns": "element, height above the wall (Å), shift along x (Å) from the middle of its four cations in the cubic parent", "rows": ["O -8.6 0.606", "O -8.6 0.615", "O -6.1 0.013", "O -6.1 0.009", "O -3.7 0.430", "O -3.7 0.537", "O -1.2 0.075", "O -1.2 -0.045", "O 1.2 -0.076", "O 1.2 0.045", "O 3.7 -0.432", "O 3.7 -0.539", "O 6.2 -0.013", "O 6.2 -0.009", "O 8.6 -0.608", "O 8.6 -0.618"]}, "bonds_and_charges": {"about": "An ion's neighbours are the counter-ions within 1.27 times the mean of its three shortest bonds.", "in_a_domain": {"Zr": {"ions_by_number_of_neighbours": {"7": 4}, "shortest_mean_longest_bond_Å": [2.007, 2.135, 2.209], "least_and_most_Bader_charge": [2.68, 2.68]}, "O": {"least_and_most_Bader_charge": [-1.35, -1.33]}}, "within_2.9_Å_of_the_wall": {"Zr": {"ions_by_number_of_neighbours": {"7": 4, "8": 2}, "shortest_mean_longest_bond_Å": [2.017, 2.168, 2.36], "least_and_most_Bader_charge": [2.69, 2.69]}, "O": {"least_and_most_Bader_charge": [-1.36, -1.33]}}, "the_same_at_the_top_of_the_step": {"O": {"least_and_most_Bader_charge": [-1.36, -1.32]}, "Zr": {"ions_by_number_of_neighbours": {"8": 4}, "shortest_mean_longest_bond_Å": [2.053, 2.212, 2.558], "least_and_most_Bader_charge": [2.69, 2.71]}}}, "step": {"wall's_area_in_the_cell_Å2": 26.5, "images'_energies_meV": [0, 14, 26, 23, -1, 20, 27, 15, 0], "share_of_the_step's_dipole_by_formal_charges": [0.0, 0.1, 0.24, 0.34, 0.48, 0.64, 0.77, 0.9, 1.0], "furthest_move": "O, by 0.77 Å", "order": "The cell's 4 moving rows go one after another.", "field_that_would_tilt_every_image_below_the_start_to_first_order_MV_per_cm": 1.3}}, "in_r²SCAN": {"lattice_Å": {"a": 5.127, "b": 4.92, "c": 5.202}, "tensile_stress_GPa": {"a": -15.4, "b": -14.4, "c": 0.0}, "change_of_polarisation_as_the_wall_passes_by_Berry_phases_µC_per_cm2": 125.6}, "in_PBEsol": {"lattice_Å": {"a": 5.099, "b": 4.899, "c": 5.18}, "tensile_stress_GPa": {"a": -15.4, "b": -14.0, "c": 0.0}, "change_of_polarisation_as_the_wall_passes_by_Berry_phases_µC_per_cm2": 128.9}, "band_edges": {"about": "On the k-mesh, with the potentials lined up in the middles of the domains.", "r²SCAN+rVV10": {"gap_of_a_single_domain_eV": 4.305, "gap_of_the_cell_with_walls_eV": 4.263, "shifts_of_its_valence_and_conduction_edges_eV": [0.06, 0.02]}, "HSE06": {"gap_of_a_single_domain_eV": 5.443, "gap_of_the_cell_with_walls_eV": 5.376, "shifts_of_its_valence_and_conduction_edges_eV": [0.09, 0.02]}}, "structure_in_r²SCAN+rVV10": {"about": "The atoms within 5.5 Å of the plane where the domains were joined, in Å.", "cell": [[5.19, 0.0, 0.0], [0.0, 5.113, 0.0], [0.001, -0.001, 54.2]], "atoms": ["Zr -0.024 0.152 -5.029", "Zr 2.572 2.405 -5.029", "O 1.749 0.739 -3.989", "O 4.344 1.818 -3.989", "O 1.856 3.277 -3.393", "O 4.451 4.394 -3.393", "Zr 0.066 2.663 -2.401", "Zr 2.661 -0.106 -2.401", "O 1.404 1.421 -1.290", "O 3.999 1.136 -1.290", "O 1.284 4.046 -1.171", "O 3.879 3.624 -1.171", "Zr -0.004 0.044 0.010", "Zr 2.592 2.513 0.010", "O 1.183 1.136 1.310", "O 3.779 1.420 1.310", "O 1.304 3.624 1.190", "O 3.899 4.045 1.190", "Zr -0.073 2.662 2.420", "Zr 2.522 -0.107 2.421", "O 0.837 1.818 4.010", "O 3.433 0.737 4.010", "O 0.731 4.393 3.411", "O 3.326 3.275 3.411", "Zr 0.017 0.151 5.049", "Zr 2.612 2.404 5.049"]}, "run_times": ["r²SCAN+rVV10 relaxation of the unit cell in our DFT code, with starts or steps proposed by the learned potential PET-MAD, and its Berry phases, 2 runs (12 atoms): 42 to 91 s each on 8 vCPUs (AMD EPYC).", "r²SCAN+rVV10 relaxations and elastic bands of a clean wall in our DFT code, with starts or steps proposed by the learned potential PET-MAD and a rough term for long-range fields (132 atoms): 3,453 s on 16 vCPUs (Intel Xeon).", "r²SCAN+rVV10 single points in our DFT code, with a search for lower electronic states (132 atoms): 860 s on 16 vCPUs (Intel Xeon).", "LDA relaxation of the unit cell in our DFT code, with starts or steps proposed by the learned potential PET-MAD, and its Berry phases, 2 runs (12 atoms): 42 to 68 s each on 8 vCPUs (AMD EPYC).", "LDA single points in our DFT code, with a search for lower electronic states (132 atoms): 204 s on 16 vCPUs (AMD EPYC).", "HSE06 relaxation of the unit cell in our DFT code, with starts or steps proposed by the learned potential PET-MAD, 2 runs (12 atoms): 51 to 67 s each on 8 vCPUs (AMD EPYC, Intel Xeon).", "HSE06 single points in our DFT code, with a search for lower electronic states (132 atoms): 95 s on one H200.", "r²SCAN relaxation of the unit cell in our DFT code, with starts or steps proposed by the learned potential PET-MAD, and its Berry phases, 2 runs (12 atoms): 49 to 66 s each on 8 vCPUs (AMD EPYC).", "r²SCAN relaxations and elastic bands of a clean wall in our DFT code, with starts or steps proposed by the learned potential PET-MAD and a rough term for long-range fields (132 atoms): 4,453 s on 16 vCPUs (AMD EPYC).", "r²SCAN single points in our DFT code, with a search for lower electronic states (132 atoms): 895 s on 16 vCPUs (AMD EPYC).", "PBEsol relaxation of the unit cell in our DFT code, with starts or steps proposed by the learned potential PET-MAD, and its Berry phases, 2 runs (12 atoms): 51 to 95 s each on 8 vCPUs (AMD EPYC).", "PBEsol relaxations and elastic bands of a clean wall in our DFT code, with starts or steps proposed by the learned potential PET-MAD and a rough term for long-range fields (132 atoms): 3,624 s on 16 vCPUs (AMD EPYC).", "PBEsol single points in our DFT code, with a search for lower electronic states (132 atoms): 291 s on 16 vCPUs (AMD EPYC)."]}